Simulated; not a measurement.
{"formula": "Yb4Ge3Si", "space_group": "Pmm2", "property": "electric field gradients and quadrupole couplings", "method": {"name": "r²SCAN", "program": "dft", "known_error": "In our tests on 74 crystals, 83 quadrupole couplings of various elements lay typically 10% from the measured ones, and within 25% four times in five, though small ones can be far off."}, "notes": ["The gradients are for atoms at rest. Vzz is the tensor's principal value of largest size. A coupling is the size of eQVzz/h, for the isotope's tabulated quadrupole moment Q (Stone, IAEA, INDC(NDS)-0833, 2021). A site's number counts its element's sites in the structure's order.", "Spin–orbit coupling is left out, which can move the gradients at and beside Yb. In our tests it moved some heavy elements' by next to nothing, and Bi's in Bi₂Se₃ by over half.", "The remaining notes are on the crystal's structure and ground state.", "r²SCAN binds trivalent Yb too weakly, by about 0.6 eV for each Yb atom beyond its usual error, and divalent YbCl₂ by 0.4, in our tests against measurement. It also puts Yb's filled 4f levels too high, which narrows the gap of a compound of divalent Yb or closes it."], "caution": "Some of these results are doubtful; see the notes after them.", "values": {"sites": {"Yb1": {"Vzz_1e21_V_per_m2": null}, "Yb2": {"Vzz_1e21_V_per_m2": null}, "Yb3": {"Vzz_1e21_V_per_m2": null}, "Yb4": {"Vzz_1e21_V_per_m2": null}, "Ge1": {"Vzz_1e21_V_per_m2": -10.9, "asymmetry": 0.45, "Vzz_axis": "along b", "isotope": "73Ge", "quadrupole_coupling_size_MHz": 51.6, "highest_NQR_line_MHz": 8.46}, "Ge2": {"Vzz_1e21_V_per_m2": -9.39, "asymmetry": 0.56, "Vzz_axis": "along b", "isotope": "73Ge", "quadrupole_coupling_size_MHz": 44.5, "highest_NQR_line_MHz": 7.23}, "Ge3": {"Vzz_1e21_V_per_m2": -10.9, "asymmetry": 0.39, "Vzz_axis": "along b", "isotope": "73Ge", "quadrupole_coupling_size_MHz": 51.5, "highest_NQR_line_MHz": 8.47}, "Si": {"Vzz_1e21_V_per_m2": -3.79, "asymmetry": 0.7}}}, "structure": {"cell": {"a": 3.913, "b": 4.374, "c": 10.597}, "sites": [["Yb", "1a", 0, 0, 0], ["Yb", "1b", 0, 0.5, 0.4996], ["Yb", "1c", 0.5, 0, 0.2745], ["Yb", "1d", 0.5, 0.5, 0.7787], ["Ge", "1a", 0, 0, 0.7176], ["Ge", "1b", 0, 0.5, 0.2134], ["Ge", "1c", 0.5, 0, 0.5576], ["Si", "1d", 0.5, 0.5, 0.0626]], "relaxed_in": "r²SCAN", "starting_structure": "a guess, made by putting other elements into another crystal's structure, and relaxing or resizing it with learned potentials"}, "ground_state": {"method": "r²SCAN", "program": "dft", "energy_above_hull_meV_per_atom": 5, "magnetic_order": "none"}, "notes_on_the_results": {"notes": ["In 10²¹ V/m², Vzz comes out as −4.2 (asymmetry 0.47) at Yb1, −3.93 (asymmetry 0.19) at Yb2, −3.09 (asymmetry 0.98) at Yb3 and −3.36 (asymmetry 0.79) at Yb4. That isn't given as a value, since the f shell may be partly filled, and this calculation can't be relied on for which of its orbitals are filled.", "By Löwdin's projections, Ge1's p orbital along the axis of Vzz holds 1.13 electrons, and the two across it 0.88 each on average; Ge2's p orbital along the axis of Vzz holds 1.12 electrons, and the two across it 0.90 each on average; Ge3's p orbital along the axis of Vzz holds 1.13 electrons, and the two across it 0.88 each on average. These counts move charge from anions to cations, so they compare only between sites with like neighbours, and to about 0.03 electron. In our tests such counts followed large changes of a gradient, but not always those of about 10%.", "At Si, a coarser mesh of k-points may change the gradient by up to a quarter, or by 0.04 × 10²¹ V/m² where it is small.", "Where the asymmetry is near 1, Vzz's sign and axis say little.", "The remaining notes are on the crystal's structure and ground state.", "Spin–orbit coupling takes the ground state's density of states at the Fermi level from 0.93 to 3.49 per eV per atom. So large a change may come from a sharp peak, and is then unreliable."]}, "run_times": {"this_property": ["r²SCAN single point with electric field gradients, 2 runs (8 atoms): 57 s (1,080 k-points) and 4.1 min (2,240 k-points) on 16 vCPUs (Intel Xeon).", "r²SCAN single point (8 atoms, 528 k-points): 59 s on 4 vCPUs (AMD EPYC).", "Together these used 84 vCPU-minutes."]}}